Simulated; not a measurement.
{"formula": "RbNiFeF6", "space_group": "P312", "property": "orbital make-up of the electronic states", "method": {"name": "r²SCAN+U (U = 2.4 eV on Ni and 2.5 eV on Fe), with Löwdin's projections of the states", "program": "our DFT code", "known_error": "In our tests on eleven compounds of Cr to Ni, VASP's U, which acts on other orbitals than our DFT code's, gave the d states 1 to 9 points more of the valence edge, in one made the lowest empty state another band's, and moved the d states' centre up by up to 0.4 eV and the anion's p down by up to 0.6 in the five where those were compared, while another choice of orbitals often changes a share by 10 to 60% of itself."}, "notes": ["Our DFT code projects the states on free atoms' orbitals, made orthogonal by Löwdin's method, and our own script averages over energy, so counts and shares are approximate.", "A shell's centre is the mean energy of the middle 80% of its filled states, over all its element's atoms, and its marks are the means around their 10% and 90% points. Its count includes its share of the bonds, so a formally empty shell has one too.", "What a shell has below the lowest energy that is counted, as in the 2s bands of N, O and F, is left out, so its count can be short.", "Energies are from the valence-band top, and states are counted down to −12 eV, or −17 for Rb 4p. A shell may have gaps between its marks, so its centre is a mean and needn't be a level. Weight in a distant band can pull a mark far out, and the centre too.", "The U lowers the filled states of the shell that it acts on and raises the empty ones, so these figures depend on its size.", "The shares of the highest filled and the lowest empty state are means over any states that are degenerate with them. Those within 0.3 eV can differ, since a flatter band nearby can outweigh that state.", "The rest of the states lies in shells that aren't named, such as most elements' outer s, or in no orbital, as between the atoms. Most metals' empty p shells aren't projected on, so their neighbours' counts and shares take in part of that weight.", "These states are calculated without spin–orbit coupling, which would split Rb 4p.", "The remaining notes are on the crystal's structure and ground state.", "In our tests on five chlorides and bromides, the gap in r²SCAN with a U was up to 1.5 eV too narrow. We have tested no fluoride, whose gap may be several eV too narrow.", "r²SCAN+U can choose the wrong magnetic order, or give one to a crystal that really has none."], "caution": "The crystal's structure or ground state is in some doubt; see the notes after the results.", "structure": {"cell": {"a": 5.294, "c": 6.086}, "sites": [["Rb", "1a", 0, 0, 0], ["Ni", "1d", "1/3", "2/3", 0.5], ["Fe", "1f", "2/3", "1/3", 0.5], ["F", "6l", 0.3834, 0.009, 0.6782]], "relaxed_in": "r²SCAN+U (U = 2.4 eV on Ni and 2.5 eV on Fe)", "starting_structure": "a calculated one from the Alexandria database"}, "values": {"filled_shells": {"Rb 4p": {"electrons_per_atom": 6.0, "centre_eV": -7.35, "lower_mark_eV": -7.4, "upper_mark_eV": -6.9}, "Ni 3d": {"electrons_per_atom": 8.1, "centre_eV": -1.39, "lower_mark_eV": -4.4, "upper_mark_eV": -0.1}, "Fe 3d": {"electrons_per_atom": 5.5, "centre_eV": -5.46, "lower_mark_eV": -6.5, "upper_mark_eV": -1.6}, "F 2p": {"electrons_per_atom": 5.7, "centre_eV": -2.65, "lower_mark_eV": -4.5, "upper_mark_eV": -1.0}}, "shares_within_0.3_eV_of_the_valence_band_top_percent": {"Ni 3d": 64, "F 2p": 34, "Fe 3d": 1, "the rest": 1}, "shares_within_0.3_eV_of_the_conduction_band_bottom_percent": {"Fe 3d": 92, "F 2p": 7, "the rest": 1}, "shares_of_the_highest_filled_state_percent": {"Ni 3d": 69, "F 2p": 27, "Fe 3d": 3, "the rest": 1}, "shares_of_the_lowest_empty_state_percent": {"Fe 3d": 94, "F 2p": 5, "the rest": 2}, "other_spins_edge_below_the_valence_band_top_eV": 0.16, "other_spins_edge_above_the_conduction_band_bottom_eV": 2.0, "top_and_bottom_have_opposite_spins": true}, "ground_state": {"method": "r²SCAN+U", "program": "our DFT code", "energy_above_hull_meV_per_atom": 19, "magnetic_order": "ferrimagnetic", "kind_of_order_is_decided_in_this_method": false}, "notes_on_the_results": {"notes": ["The highest energy at which Rb 4p holds most of the states is −7.26 eV, and the next band begins 0.65 eV above that.", "The remaining notes are on the crystal's structure and ground state.", "The magnetic order is undecided, since the lowest states are too close to rank with confidence."]}, "run_times": {"this_property": ["Our DFT code, r²SCAN+U single point with density of states (9 atoms, 144 k-points, 1,296-point k-mesh for the density of states, spin-polarised): 45 s on 16 vCPUs (Intel Xeon)."]}}